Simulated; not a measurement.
{"formula": "AgNiO(AsO4)", "space_group": "P-1", "property": "infrared spectrum", "method": {"name": "r²SCAN+U (U = 2.4 eV on Ni), from the harmonic vibrations at Γ and the Born charges, with those charges from Berry phases, and with the electronic permittivity in HSE06", "program": "dft", "known_error": "In our tests of r²SCAN on 200 measured infrared and Raman lines of 41 crystals, half of the frequencies were within 1.6% and nine in ten within 7%, soft ones worst, but no intensity was compared with a measurement; none of those tests was on a magnet."}, "notes": ["In our tests HSE06's electronic permittivity was 5% below the measured one in MnO, and 7 to 25% below PBEsol+U's in four oxides.", "By symmetry, the optical modes are 24Ag, seen in Raman spectra alone; and 21Au, seen in infrared spectra alone.", "Only a few kinds of bond are examined in naming a mode's motion, so it may also stretch others.", "The lines are at their harmonic, transverse frequencies. Stability away from Γ wasn't calculated. Intensities are areas, averaged over directions and for a mole of the formula as it's written. A relative one has the largest as 100, and is null where symmetry forbids the line. Only the main shares of the kinetic energy are given.", "The remaining notes are on the crystal's structure and ground state.", "r²SCAN+U can choose the wrong magnetic order, or give one to a crystal that really has none."], "caution": "The crystal's structure or ground state is in some doubt; see the notes after the results.", "values": {"infrared_active_lines": 21, "strongest_line_cm-1": 718, "its_intensity_km_per_mol": 3070, "total_intensity_km_per_mol": 7775, "highest_polar_longitudinal_frequency_cm-1": 888, "lines": [{"frequency_cm-1": 96, "symmetry": "Ag", "relative_intensity": null, "raman_active": true, "kinetic_energy": "Ag 82%"}, {"frequency_cm-1": 105, "symmetry": "Ag", "relative_intensity": null, "raman_active": true, "kinetic_energy": "Ag 65%, O 15%"}, {"frequency_cm-1": 110, "symmetry": "Au", "relative_intensity": 2, "raman_active": false, "kinetic_energy": "Ag 61%, As 20%, O 17%"}, {"frequency_cm-1": 119, "symmetry": "Ag", "relative_intensity": null, "raman_active": true, "kinetic_energy": "As 38%, Ni 32%, O 27%"}, {"frequency_cm-1": 137, "symmetry": "Au", "relative_intensity": 2, "raman_active": false, "kinetic_energy": "O 45%, Ag 35%, Ni 15%"}, {"frequency_cm-1": 142, "symmetry": "Ag", "relative_intensity": null, "raman_active": true, "kinetic_energy": "Ag 58%, As 25%"}, {"frequency_cm-1": 159, "symmetry": "Ag", "relative_intensity": null, "raman_active": true, "kinetic_energy": "Ni 47%, As 29%"}, {"frequency_cm-1": 161, "symmetry": "Au", "relative_intensity": 3, "raman_active": false, "kinetic_energy": "Ni 65%, O 22%", "motion": "stretches Ni–O"}, {"frequency_cm-1": 170, "symmetry": "Ag", "relative_intensity": null, "raman_active": true, "kinetic_energy": "O 52%, As 28%, Ag 17%"}, {"frequency_cm-1": 187, "symmetry": "Au", "relative_intensity": 5, "raman_active": false, "kinetic_energy": "O 40%, Ag 35%"}, {"frequency_cm-1": 203, "symmetry": "Ag", "relative_intensity": null, "raman_active": true, "kinetic_energy": "O 47%, As 27%"}, {"frequency_cm-1": 223, "symmetry": "Ag", "relative_intensity": null, "raman_active": true, "kinetic_energy": "O 64%, Ni 22%"}, {"frequency_cm-1": 229, "symmetry": "Au", "relative_intensity": 3, "raman_active": false, "kinetic_energy": "O 68%"}, {"frequency_cm-1": 236, "symmetry": "Au", "relative_intensity": 3, "raman_active": false, "kinetic_energy": "O 71%, Ni 16%"}, {"frequency_cm-1": 237, "symmetry": "Ag", "relative_intensity": null, "raman_active": true, "kinetic_energy": "O 48%, Ni 40%"}, {"frequency_cm-1": 257, "symmetry": "Au", "relative_intensity": 4, "raman_active": false, "kinetic_energy": "O 52%, As 31%"}, {"frequency_cm-1": 265, "symmetry": "Au", "relative_intensity": 6, "raman_active": false, "kinetic_energy": "O 54%, Ni 22%, Ag 16%"}, {"frequency_cm-1": 282, "symmetry": "Au", "relative_intensity": 1, "raman_active": false, "kinetic_energy": "O 51%, Ni 22%, As 21%"}, {"frequency_cm-1": 285, "symmetry": "Ag", "relative_intensity": null, "raman_active": true, "kinetic_energy": "O 72%, As 16%"}, {"frequency_cm-1": 295, "symmetry": "Ag", "relative_intensity": null, "raman_active": true, "kinetic_energy": "O 59%, Ni 26%"}, {"frequency_cm-1": 299, "symmetry": "Au", "relative_intensity": 8, "raman_active": false, "kinetic_energy": "O 94%"}, {"frequency_cm-1": 300, "symmetry": "Ag", "relative_intensity": null, "raman_active": true, "kinetic_energy": "O 85%"}, {"frequency_cm-1": 325, "symmetry": "Au", "relative_intensity": 5, "raman_active": false, "kinetic_energy": "O 64%, As 22%"}, {"frequency_cm-1": 329, "symmetry": "Ag", "relative_intensity": null, "raman_active": true, "kinetic_energy": "O 62%, Ni 22%"}, {"frequency_cm-1": 368, "symmetry": "Ag", "relative_intensity": null, "raman_active": true, "kinetic_energy": "O 80%", "motion": "bends AsO₄ groups"}, {"frequency_cm-1": 391, "symmetry": "Au", "relative_intensity": 8, "raman_active": false, "kinetic_energy": "O 89%", "motion": "bends AsO₄ groups"}, {"frequency_cm-1": 410, "symmetry": "Au", "relative_intensity": 5, "raman_active": false, "kinetic_energy": "O 87%"}, {"frequency_cm-1": 416, "symmetry": "Ag", "relative_intensity": null, "raman_active": true, "kinetic_energy": "O 76%, Ni 21%"}, {"frequency_cm-1": 444, "symmetry": "Ag", "relative_intensity": null, "raman_active": true, "kinetic_energy": "O 94%", "motion": "bends AsO₄ groups"}, {"frequency_cm-1": 459, "symmetry": "Au", "relative_intensity": 14, "raman_active": false, "kinetic_energy": "O 80%", "motion": "bends AsO₄ groups"}, {"frequency_cm-1": 468, "symmetry": "Ag", "relative_intensity": null, "raman_active": true, "kinetic_energy": "O 88%", "motion": "bends AsO₄ groups"}, {"frequency_cm-1": 471, "symmetry": "Au", "relative_intensity": 6, "raman_active": false, "kinetic_energy": "O 92%", "motion": "bends AsO₄ groups"}, {"frequency_cm-1": 476, "symmetry": "Ag", "relative_intensity": null, "raman_active": true, "kinetic_energy": "O 88%", "motion": "bends AsO₄ groups"}, {"frequency_cm-1": 509, "symmetry": "Ag", "relative_intensity": null, "raman_active": true, "kinetic_energy": "O 73%, Ni 22%", "motion": "stretches Ni–O"}, {"frequency_cm-1": 519, "symmetry": "Au", "relative_intensity": 4, "raman_active": false, "kinetic_energy": "O 70%, Ni 28%", "motion": "stretches Ni–O"}, {"frequency_cm-1": 550, "symmetry": "Au", "relative_intensity": 0, "raman_active": false, "kinetic_energy": "O 78%, Ni 19%", "motion": "stretches Ni–O"}, {"frequency_cm-1": 584, "symmetry": "Ag", "relative_intensity": null, "raman_active": true, "kinetic_energy": "O 92%", "motion": "stretches Ni–O"}, {"frequency_cm-1": 718, "symmetry": "Au", "relative_intensity": 100, "raman_active": false, "kinetic_energy": "O 84%, As 15%", "motion": "stretches As–O antisymmetrically"}, {"frequency_cm-1": 727, "symmetry": "Ag", "relative_intensity": null, "raman_active": true, "kinetic_energy": "O 84%, As 15%", "motion": "stretches As–O antisymmetrically"}, {"frequency_cm-1": 753, "symmetry": "Ag", "relative_intensity": null, "raman_active": true, "kinetic_energy": "O 82%, As 18%", "motion": "stretches As–O antisymmetrically"}, {"frequency_cm-1": 760, "symmetry": "Au", "relative_intensity": 40, "raman_active": false, "kinetic_energy": "O 84%, As 16%", "motion": "stretches As–O antisymmetrically"}, {"frequency_cm-1": 780, "symmetry": "Au", "relative_intensity": 16, "raman_active": false, "kinetic_energy": "O 91%", "motion": "stretches As–O"}, {"frequency_cm-1": 789, "symmetry": "Ag", "relative_intensity": null, "raman_active": true, "kinetic_energy": "O 90%", "motion": "stretches As–O"}, {"frequency_cm-1": 835, "symmetry": "Au", "relative_intensity": 17, "raman_active": false, "kinetic_energy": "O 91%", "motion": "stretches As–O"}, {"frequency_cm-1": 840, "symmetry": "Ag", "relative_intensity": null, "raman_active": true, "kinetic_energy": "O 90%", "motion": "stretches As–O"}]}, "structure": {"cell": {"a": 5.02, "b": 6.524, "c": 6.723, "alpha": 109.74, "beta": 99.63, "gamma": 105.07}, "sites": [["Ag", "2i", 0.107, 0.0437, 0.2701], ["Ni", "2i", 0.3383, 0.7519, 0.8725], ["As", "2i", 0.3264, 0.6044, 0.3062], ["O", "2i", 0.0612, 0.3733, 0.3008], ["O", "2i", 0.186, 0.7241, 0.1451], ["O", "2i", 0.2901, 0.0449, 0.9511], ["O", "2i", 0.3946, 0.459, 0.7708], ["O", "2i", 0.4433, 0.7982, 0.5741]], "relaxed_in": "r²SCAN+U (U = 2.4 eV on Ni)", "starting_structure": "a calculated one from the Open Quantum Materials Database"}, "ground_state": {"method": "r²SCAN+U", "program": "dft", "energy_above_hull_meV_per_atom": 120, "magnetic_order": "antiferromagnetic"}, "notes_on_the_results": {"notes": ["The Born charges, as means over directions and each element's atoms, are 2.27 for Ag, 1.57 for Ni, 5.04 for As and −1.77 for O. A line's dipole needn't follow from the mean Born charges, since their principal values run from 0.85 to 3.46 for Ag, from 0.22 to 2.82 for Ni, from 3.11 to 6.60 for As and from −5.38 to 1.65 for O.", "The remaining notes are on the crystal's structure and ground state.", "The crystal has moments on Ag, which has no U, and in our tests on such compounds the gap in r²SCAN+U was typically a third of HSE06's."]}, "run_times": {"this_property": ["r²SCAN+U finite-difference Γ-point phonons with their ground state (32 atoms, 120 k-points, spin-polarised): 3.8 h on 16 vCPUs (Intel Xeon).", "r²SCAN+U single point with Berry-phase polarisation, 49 runs (32 atoms, 120 k-points, spin-polarised): 81 s to 5.1 min each on 16 vCPUs, summing to 2.2 h.", "HSE06 single point (32 atoms, 24 k-points, spin-polarised): 35 min on 16 vCPUs (Intel Xeon).", "HSE06 DFPT permittivity and Born charges with their ground state (32 atoms, 24 k-points, further k-points of its own for the field's response, spin-polarised): 67 min on 32 vCPUs (Intel Xeon).", "Together these used 141 vCPU-hours."]}}